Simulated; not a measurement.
{"formula": "(NH3OH)2TiF6·2H2O", "space_group": "P2_1/c", "property": "band gap under pressure", "method": {"name": "r²SCAN+U+rVV10 (U = 1.4 eV on Ti), from cells of slightly less and more volume with the shape and atoms relaxed, at 0 K", "program": "dft", "known_error": "In our tests of r²SCAN on nine mostly stiff crystals without moments, the gap's dE/d ln V was on average 1.0 eV from the measured one and its dE/dP 7 meV per GPa, though a soft crystal's error per GPa can be many times that."}, "notes": ["Its molecules, chains or layers are only weakly bound to one another, so the modulus, and any slope per GPa, is rough.", "The remaining notes are on the crystal's structure and ground state.", "In our tests on five chlorides and bromides, the gap in r²SCAN with a U was up to 1.5 eV too narrow. We have tested no fluoride, whose gap may be several eV too narrow."], "caution": "Some of these results are doubtful; see the notes after them.", "structure": {"cell": {"a": 6.011, "b": 9.954, "c": 7.389, "beta": 110.94}, "sites": [["N", "4e", 0.3938, 0.202, 0.7882], ["H", "4e", 0.1438, 0.6257, 0.1665], ["H", "4e", 0.163, 0.6225, 0.9579], ["H", "4e", 0.2332, 0.2438, 0.778], ["H", "4e", 0.3308, 0.0536, 0.6085], ["H", "4e", 0.4382, 0.1268, 0.8908], ["H", "4e", 0.5261, 0.224, 0.3267], ["Ti", "2a", 0, 0, 0], ["O", "4e", 0.2488, 0.6041, 0.0955], ["O", "4e", 0.3751, 0.1505, 0.6059], ["F", "4e", -0.0286, 0.1452, 0.1533], ["F", "4e", 0.0543, 0.6141, 0.7116], ["F", "4e", 0.3265, 0.0341, 0.0743]], "relaxed_in": "r²SCAN+U+rVV10 (U = 1.4 eV on Ti)", "starting_structure": "a measured one from the Crystallography Open Database"}, "values": {"gap_slope_with_pressure_meV_per_GPa": -36.6, "gap_slope_with_log_volume_eV": 0.91, "least_direct_gap_slope_with_log_volume_eV": 0.93, "hydrostatic_bulk_modulus_GPa": 24.8}, "ground_state": {"method": "r²SCAN+U+rVV10", "program": "dft", "energy_above_hull_meV_per_atom": 126, "band_gap_eV": 4.43, "magnetic_order": "none"}, "notes_on_the_results": {"notes": ["With 2% less and more volume (steps of 0.02 in ln V), and the shape and atoms relaxed, the pressure changes by +0.51 and −0.48 GPa, which is a bulk modulus of 24.8 GPa. Each 1% of volume changes a by 0.71%, b by 0.23% and c by −0.12%, and the angles too.", "The r²SCAN+U+rVV10 gap changes by −16 meV when squeezed and by +21 meV when stretched, so dE/d ln V is 0.91 eV and dE/dP is −36.6 meV per GPa.", "The gap stays direct, so the least direct gap has nearly the same slope.", "A slope of under 1 eV in the volume is within the method's error, so even its sign is unsure.", "The remaining notes are on the crystal's structure and ground state.", "Its volume ends 5% smaller than in the measured structure from which it began. The calculation leaves out thermal and zero-point expansion."]}, "run_times": {"this_property": ["r²SCAN+U+rVV10 relaxation in a fixed cell, 9 runs (50 atoms, 108 k-points): from 67 s (1 step) to 6.7 min (10 steps) on 16 vCPUs, summing to 38 min.", "r²SCAN+U+rVV10 single point with band energies, 3 runs (50 atoms, 108 k-points, bands at 36 k-points): 43 to 50 s each on 16 vCPUs, summing to 2.3 min.", "Together these used 11 vCPU-hours."]}}